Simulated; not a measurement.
{"formula": "Ba2Sr3Ge3Si4", "space_group": "P-62m", "property": "electric field gradients and quadrupole couplings", "method": {"name": "r²SCAN", "program": "dft", "known_error": "In our tests on 74 crystals, 83 quadrupole couplings of various elements lay typically 10% from the measured ones, and within 25% four times in five, though small ones can be far off."}, "notes": ["The gradients are for atoms at rest. Vzz is the tensor's principal value of largest size. A coupling is the size of eQVzz/h, for the isotope's tabulated quadrupole moment Q (Stone, IAEA, INDC(NDS)-0833, 2021). A site's number counts its element's sites in the structure's order."], "caution": "Some of these results are doubtful; see the notes after them.", "values": {"sites": {"Ba": {"Vzz_1e21_V_per_m2": -4.52, "asymmetry": 0.0, "Vzz_axis": "along c", "isotope": "137Ba", "quadrupole_coupling_size_MHz": 25.8, "highest_NQR_line_MHz": 12.9}, "Sr": {"Vzz_1e21_V_per_m2": -0.94, "asymmetry": 0.14, "isotope": "87Sr", "quadrupole_coupling_size_MHz": 6.92, "highest_NQR_line_MHz": 1.15}, "Ge": {"Vzz_1e21_V_per_m2": -10.8, "asymmetry": 0.85, "isotope": "73Ge", "quadrupole_coupling_size_MHz": 51.3, "highest_NQR_line_MHz": 8.03}, "Si1": {"Vzz_1e21_V_per_m2": -5.83, "asymmetry": 0.0}, "Si2": {"Vzz_1e21_V_per_m2": -4.28, "asymmetry": 0.0}}}, "structure": {"cell": {"a": 9.454, "c": 4.216}, "sites": [["Ba", "2c", "1/3", "2/3", 0], ["Sr", "3g", 0.2562, 0, 0.5], ["Ge", "3g", 0.5961, 0, 0.5], ["Si", "1a", 0, 0, 0], ["Si", "3f", 0.744, 0, 0]], "relaxed_in": "r²SCAN", "starting_structure": "a calculated one, made by putting other elements into a structure from the Materials Project or the Crystallography Open Database and relaxing it with the learned potential PET-OMat"}, "ground_state": {"method": "r²SCAN", "program": "dft", "energy_above_hull_meV_per_atom": 2, "magnetic_order": "none"}, "notes_on_the_results": {"notes": ["At Sr, Ge, Si1 and Si2, a coarser mesh of k-points may change the gradient by up to a quarter, or by 0.04 × 10²¹ V/m² where it is small.", "Where the asymmetry is near 1, Vzz's sign and axis say little."]}, "run_times": {"this_property": ["r²SCAN single point with electric field gradients (12 atoms, 735 k-points): 12 s on 16 vCPUs (AMD EPYC).", "r²SCAN single point with electric field gradients (12 atoms, 324 k-points): 26 s on 4 vCPUs (AMD EPYC).", "Together these used 4.9 vCPU-minutes."]}}